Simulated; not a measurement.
{"formula": "KNa2HfF8", "space_group": "P2/m", "property": "magnetic ordering temperature, exchange couplings and magnons", "method": {"name": "r²SCAN linear response, with a classical Monte Carlo", "program": "The DFT code and UppASD 6.0.2", "known_error": "Our tests had too few crystals with such spins to give its error."}, "notes": ["The spins are turned slightly, with all the electrons free to relax, and the energy is mapped on E = −Σ J e·e over pairs of unit vectors, so a positive J favours parallel spins.", "The response is on a k-mesh of 48 points, with 252 empty bands and a smearing of 0.05 eV.", "The Curie–Weiss temperature is much rougher than an ordering temperature, and can have the wrong sign where couplings compete.", "With the same couplings, quantum spins S would have mean-field and Curie–Weiss temperatures (S + 1)/S times as large as these classical ones.", "An element's sites are numbered as they come in the structure.", "The values leave out spin–orbit coupling.", "The remaining notes are on the crystal's structure and ground state.", "Where the moments lie on non-metals, the gap in r²SCAN can be far narrower than a hybrid functional's.", "r²SCAN can choose the wrong magnetic order, or give one to a crystal that really has none."], "caution": "Some of these results are doubtful; see the notes after them.", "values": {"neel_temperature_K": null}, "structure": {"cell": {"a": 4.716, "b": 7.47, "c": 5.251, "beta": 90.14}, "sites": [["K", "1a", 0, 0, 0], ["Na", "2l", 0.5, 0.2693, 0.5], ["Hf", "1b", 0, 0.5, 0], ["F", "2m", 0.2093, 0, 0.5309], ["F", "2n", 0.2473, 0.5, 0.689], ["F", "4o", 0.2349, 0.3035, 0.1513]], "relaxed_in": "r²SCAN", "starting_structure": "a calculated one from the Alexandria database"}, "ground_state": {"method": "r²SCAN", "program": "dft", "energy_above_hull_meV_per_atom": 50, "magnetic_order": "antiferromagnetic"}, "notes_on_the_results": {"notes": ["None of the figures below is given as a value, since its spins lie on molecules or small clusters, whose atoms turn together, and the model takes each atom for a spin of its own.", "In this calculation it is an insulator. Its spins are F1 0.48 μB, with what they induce around them.", "The chief couplings in meV, each with the first atom's number of such neighbours and how their spins lie: F1–F1 +305.3 (1 at 2.00 Å, parallel), +8.7 (1 at 2.76 Å, opposed), −7.3 (2 at 4.72 Å, opposed), +0.02 (2 at 5.25 Å, opposed), +0.07 (1 at 7.47 Å, parallel), 0.00 (2 at 7.47 Å, opposed).", "All of one atom's couplings add up to: F1 +314 meV. In such a sum each counts as positive where it favours this order. The model fades them out between 7 and 14 Å, and each sum is of the faded ones, though the chief couplings are given whole. In the model, parallel spins lie 8.0 meV per spin above this order, with the structure held.", "In the model this order is stable against every small turn, so no spiral, canting or other order lies lower.", "In a classical Monte Carlo (UppASD) it is disordered even at a twenty-fifth of the 1210 K of mean field, so no ordering temperature or magnons are given. Its couplings of over a twentieth of the strongest join the spins only into small groups. The Curie–Weiss temperature is +1150 K for these classical spins.", "The remaining notes are on the crystal's structure and ground state.", "Started from a learned potential's guess instead, DFT relaxes the crystal into another form, with space group P2/m and 15.89 Å³ per atom, which is 12 meV per atom lower, and which the energy above the hull doesn't count."]}, "run_times": {"this_property": ["r²SCAN single point (24 atoms, 45 k-points, spin-polarised, light settings): 8 s on 16 vCPUs (Intel Xeon).", "r²SCAN single point with exchange couplings (24 atoms, 48 k-points, spin-polarised): 2.2 min on 16 vCPUs (AMD EPYC).", "UppASD, classical Heisenberg Monte Carlo temperature scan with the model's ground state and spin waves (4 spins and 244 couplings per cell, supercells of some thousands of spins): 8 s on 16 vCPUs (AMD EPYC).", "Together these used 40 vCPU-minutes."]}}